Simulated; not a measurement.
{"formula": "NiGa", "space_group": "Pm-3m", "property": "relaxed structure and ground state", "method": {"name": "r²SCAN", "program": "VASP 6.6.1", "in_general": "The crystal is relaxed with density functional theory in VASP, a plane-wave PAW code, using r²SCAN, a meta-GGA functional, with spin. DFT starts from a learned potential's guess (PET-MAD or PET-OMat) where that lies near the starting structure, and from the starting structure too where the guess goes far. A few collinear magnetic orders are tried wherever a moment survives, and the relaxation keeps the starting symmetry unless such an order lowers it. All this is at 0 K, for perfectly ordered crystals, without zero-point energy, spin–orbit coupling, a Hubbard U or long-range dispersion forces. VASP gives the energies, forces and stresses, and our own optimiser moves the atoms and the cell, with the stress corrected for the finite cutoff."}, "values": {"volume_Å3_per_atom": 11.91, "density_g_per_cm3": 8.95, "formation_energy_eV_per_atom": -0.354, "cohesive_energy_eV_per_atom": 4.09, "band_gap_eV": 0.0, "magnetic_order": "none"}, "structure": {"cell": {"a": 2.878}, "sites": [["Ni", "1a", 0, 0, 0], ["Ga", "1b", 0.5, 0.5, 0.5]], "relaxed_in": "r²SCAN", "starting_structure": "a measured one from the Crystallography Open Database", "before_relaxation": {"space_group": "Pm-3m", "cell": {"a": 2.886}, "sites": [["Ni", "1a", 0, 0, 0], ["Ga", "1b", 0.5, 0.5, 0.5]]}}, "measured": ["Measured at an unlisted temperature: a = 2.886 Å (Guérin and Guivarc’h, Journal of Applied Physics 66, 2122, 1989; COD 1523760). The relaxed volume is 0.8% smaller."], "notes_on_the_results": {"notes": ["Relaxed NiGa: space group Pm-3m, 2 atoms in the primitive cell, 11.91 Å³ per atom, 8.95 g/cm³", "Neighbours: Ni has 8 Ga at 2.49 Å and 6 Ni at 2.88 Å. Ga has 8 Ni at 2.49 Å and 6 Ga at 2.88 Å.", "Formation energy: −0.354 eV per atom, from ferromagnetic fcc Ni (space group Fm-3m) and α-Ga (space group Cmce).", "Cohesive energy: 4.09 eV per atom, from free atoms. The elements' own are Ni 4.63, Ga 2.84. These all leave out spin–orbit coupling, which usually lowers a free atom's energy more than a bound one's, and so would probably lower the crystal's cohesive energy by up to about 0.08 eV per atom.", "Magnetism: no moments. No lower state came from starting with parallel spins. The first, coarse run had moments, which died in the relaxation.", "Band gap (r²SCAN): none, so it is a metal. The density of states at the Fermi level, averaged over about 0.1 eV, is 0.40 per eV per atom."]}, "run_times": {"this_calculation": ["VASP, r²SCAN single point, 4 runs (2 atoms, light settings): from 15 s (256 k-points, spin-polarised) to 29 s (13×13×13 k-mesh, spin-polarised) on 4 vCPUs (AMD EPYC), summing to 91 s.", "The learned potential PET-OMat, finite-difference Hessian to precondition DFT's relaxation, 3 runs (2 atoms): 9 to 11 s each on 4 vCPUs (AMD EPYC), summing to 31 s.", "VASP, r²SCAN relaxation, 3 runs (2 atoms): from 65 s (2,048 k-points, spin-polarised, 2 steps) to 82 s (2,048 k-points, spin-polarised, 3 steps) on 4 vCPUs (AMD EPYC), summing to 3.6 min.", "VASP, r²SCAN single point with band energies (2 atoms, 2,048 k-points, bands at 176 k-points): 34 s on 4 vCPUs (AMD EPYC).", "Together these used 25 vCPU-minutes."]}}